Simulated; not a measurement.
{"material": "Al(111) on S-ended Ti₂SC(0001) (211 MAX structure)", "family": "metal films on conducting carbides and nitrides", "design": {"metal": "Al(111)", "substrate": "Ti2SC(0001):S"}, "interface": "Al(111) on S-ended Ti₂SC(0001) (211 MAX structure)", "metal_structure": "fcc", "model": "A clean film on a clean face, at 0 K. It is strained to a common cell with at least six of its atoms to a layer, and never to a smaller one or a multiple of that, even where the two lattices match, so it usually meets the face at many different sites. The work of adhesion is the work to part them, or twice the metal's surface energy if that is less. The contact angle follows from it by the Young–Dupré equation.", "method": "r²SCAN+rVV10 with PAW at 450 eV, in the DFT code. The learned potential PET-MAD searched for the face's reconstruction and the film's placing, and DFT relaxed the lowest that it found, with the ceramic's lower half held and the film's outer layers rigid. There is no dipole correction. Each material's crystal and surface energy, and an insulator's band edges, were calculated once beforehand, and aren't among this design's timed runs.", "check_against_measurements": {"summary": "The work of adhesion was compared with published wetting, mostly read at second hand (Samsonov 1980, Xiao 1996, Nicholas 1998, Frage 2002, and others). Nearly all is of liquid drops, whose works were divided by 0.78, the median ratio of the liquids' measured tensions to the calculated surface energies. Only six pairs on these crystals were scored, too few for a verdict. Changes between Ag, Cu, Co and Ni on TiN were 0.89 J/m² off, against 1.68 for predicting none. The one change of substrate was 2.7 J/m² off, against a single doubtful angle for Co on ZrN, so the least change is supported only for a change of metal. On TiN and TiC, Ag, Cu, Co and Sn came out 0.5 to 1.2 J/m² too high. Pairs that reacted in the laboratory or were disputed were left out, though some are allowed here, such as Co on TiC. The angle was not scored, and the height is unchecked. Those six are all on the rock salt structure. Two that were found later, Cu on Mo₂C and Ag on Ti₂SnC, were missed by 0.1 and 0.2 J/m². The second was calculated to wet fully, so its value is just twice silver's surface energy. The other structures are unchecked, as are films of Sb, Bi and compounds.", "properties": {"work of adhesion": {"bar": "missed, with an error in a change of 1.30 J/m² where at most 0.45 was allowed, on 4 independent changes where 8 were needed", "least_change_taken_as_resolved": "1.5 J/m²"}}}, "warnings": ["This face's ending names its highest atoms, or an ionic crystal's highest cation, which needn't make up its whole outer plane."], "work_of_adhesion_J_per_m2": 1.62, "work_to_part_J_per_m2": 1.62, "work_to_part_before_sides_relax_J_per_m2": 1.86, "work_to_part_by_PET_MAD_J_per_m2": 1.11, "given_back_as_sides_relax_J_per_m2": {"film": 0.02, "ceramic": 0.23}, "contact_angle_degrees": 55, "metal_surface_energy_J_per_m2": 1.03, "ceramic_surface_energy_mean_of_both_faces_J_per_m2": 2.76, "first_layer_above_highest_ceramic_atom_angstrom": 2.16, "first_layer_to_nearest_ceramic_atom": {"Al–S": {"least_angstrom": 2.35, "mean_angstrom": 2.5, "film_atoms": 9, "film_atoms_near_the_least": 9, "near_means_within_angstrom": 0.35}, "Al–Ti": {"least_angstrom": 3.81, "mean_angstrom": 4.03, "film_atoms": 9, "film_atoms_near_the_least": 7, "near_means_within_angstrom": 0.35}, "Al–C": {"least_angstrom": 5.05, "mean_angstrom": 5.13, "film_atoms": 9, "film_atoms_near_the_least": 9, "near_means_within_angstrom": 0.35}}, "in_the_top_angstrom_of_a_cell_of_the_bare_face": "1 S", "area_angstrom2": 61.9, "film_principal_strains": [-0.001, -0.001], "angle_as_laid_between_film_shortest_in_plane_bond_and_face_shortest_repeat_degrees": 19.1, "k_mesh": [4, 4, 1], "crystals": ["Ti₂SC is indexed in P63/mmc, with a = 3.195 Å, c = 11.201 Å, as DFT relaxed it. It started from the Crystallography Open Database's entry 9008971, which PET-MAD relaxed first."], "structure_relaxed_by_PET_MAD": {"cell_angstrom": [[-1.598, 8.302, 0.0], [-7.989, 2.767, 0.0], [0.0, 0.0, 29.638]], "elements": ["S", "S", "S", "S", "S", "S", "S", "Ti", "Ti", "Ti", "Ti", "Ti", "Ti", "Ti", "C", "C", "C", "C", "C", "C", "C", "Ti", "Ti", "Ti", "Ti", "Ti", "Ti", "Ti", "S", "S", "S", "S", "S", "S", "S", "Ti", "Ti", "Ti", "Ti", "Ti", "Ti", "Ti", "C", "C", "C", "C", "C", "C", "C", "Ti", "Ti", "Ti", "Ti", "Ti", "Ti", "Ti", "Al", "Al", "Al", "Al", "Al", "Al", "Al", "Al", "Al", "Al", "Al", "Al", "Al", "Al", "Al", "Al", "Al", "Al", "Al", "Al", "Al", "Al", "Al", "Al", "Al", "Al", "Al", "Al", "Al", "Al", "Al", "Al", "Al", "Al", "Al", "Al"], "positions_angstrom": [[-1.609, 4.611, 14.913], [-6.354, 7.381, 15.021], [-7.989, 4.615, 15.045], [-4.786, 4.629, 14.917], [-8.004, 10.119, 15.011], [-3.211, 1.878, 15.014], [-3.182, 7.372, 14.918], [-3.197, 3.692, 13.348], [-7.988, 6.456, 13.37], [-1.595, 0.925, 13.37], [-6.392, 3.693, 13.37], [-1.593, 6.457, 13.346], [-6.389, 9.228, 13.384], [-4.791, 6.462, 13.35], [-7.979, 8.298, 12.182], [-4.79, 8.312, 12.183], [-6.392, 5.531, 12.182], [-3.193, 5.536, 12.158], [-4.799, 2.764, 12.183], [-1.59, 2.768, 12.18], [-1.598, 8.309, 12.18], [-1.591, 4.612, 11.066], [-6.39, 7.383, 11.075], [-7.987, 4.614, 11.073], [-4.796, 4.611, 11.067], [-7.986, 10.149, 11.074], [-3.195, 1.847, 11.074], [-3.195, 7.387, 11.066], [-3.195, 3.69, 9.363], [-7.989, 6.457, 9.363], [-1.598, 0.922, 9.363], [-6.391, 3.69, 9.363], [-1.598, 6.457, 9.363], [-6.391, 9.224, 9.363], [-4.793, 6.457, 9.363], [-1.598, 4.612, 7.686], [-6.391, 7.38, 7.686], [-7.988, 4.612, 7.686], [-4.793, 4.612, 7.686], [-7.988, 10.147, 7.686], [-3.195, 1.845, 7.686], [-3.195, 7.38, 7.686], [-7.989, 8.302, 6.503], [-4.793, 8.302, 6.503], [-6.391, 5.535, 6.503], [-3.195, 5.535, 6.503], [-4.793, 2.768, 6.503], [-1.598, 2.768, 6.503], [-0.0, 0.0, 6.503], [-3.196, 3.69, 5.5], [-7.989, 6.458, 5.5], [-1.598, 0.923, 5.5], [-6.391, 3.69, 5.5], [-1.598, 6.458, 5.5], [-6.391, 9.225, 5.5], [-4.794, 6.458, 5.5], [-8.472, 11.705, 17.081], [-5.764, 10.777, 17.231], [-11.132, 12.638, 17.09], [-7.964, 8.988, 17.228], [-5.302, 7.984, 17.22], [-10.658, 9.89, 17.223], [-8.996, 14.481, 17.088], [-6.338, 13.492, 17.226], [-11.62, 15.432, 17.228], [-9.537, 12.935, 19.429], [-6.868, 12.028, 19.54], [-12.193, 13.832, 19.51], [-8.977, 10.189, 19.513], [-6.337, 9.249, 19.534], [-11.66, 11.082, 19.54], [-10.075, 15.704, 19.541], [-7.433, 14.795, 19.509], [-12.729, 16.628, 19.561], [-10.595, 14.17, 21.835], [-7.932, 13.248, 21.835], [-5.269, 12.325, 21.835], [-10.062, 11.403, 21.835], [-7.399, 10.48, 21.835], [-4.736, 9.558, 21.835], [-9.53, 8.635, 21.835], [-6.867, 7.713, 21.835], [-4.204, 6.79, 21.835], [-8.464, 11.71, 24.138], [-5.802, 10.788, 24.138], [-11.127, 12.633, 24.138], [-7.932, 8.943, 24.138], [-5.269, 8.02, 24.138], [-10.595, 9.865, 24.138], [-8.997, 14.478, 24.138], [-6.334, 13.555, 24.138], [-11.66, 15.4, 24.138]]}, "structure_relaxed_by_DFT": {"cell_angstrom": [[-1.598, 8.302, 0.0], [-7.989, 2.767, 0.0], [0.0, 0.0, 29.638]], "elements": ["S", "S", "S", "S", "S", "S", "S", "Ti", "Ti", "Ti", "Ti", "Ti", "Ti", "Ti", "C", "C", "C", "C", "C", "C", "C", "Ti", "Ti", "Ti", "Ti", "Ti", "Ti", "Ti", "S", "S", "S", "S", "S", "S", "S", "Ti", "Ti", "Ti", "Ti", "Ti", "Ti", "Ti", "C", "C", "C", "C", "C", "C", "C", "Ti", "Ti", "Ti", "Ti", "Ti", "Ti", "Ti", "Al", "Al", "Al", "Al", "Al", "Al", "Al", "Al", "Al", "Al", "Al", "Al", "Al", "Al", "Al", "Al", "Al", "Al", "Al", "Al", "Al", "Al", "Al", "Al", "Al", "Al", "Al", "Al", "Al", "Al", "Al", "Al", "Al", "Al", "Al", "Al"], "positions_angstrom": [[-1.619, 4.606, 14.864], [-6.354, 7.378, 14.975], [-7.989, 4.611, 14.988], [-4.782, 4.631, 14.871], [-8.006, 10.113, 14.959], [-3.216, 1.878, 14.961], [-3.179, 7.364, 14.87], [-3.196, 3.692, 13.302], [-7.993, 6.457, 13.322], [-1.599, 0.916, 13.324], [-6.387, 3.689, 13.324], [-1.6, 6.453, 13.303], [-6.392, 9.223, 13.328], [-4.79, 6.453, 13.306], [-7.982, 8.296, 12.173], [-4.793, 8.308, 12.175], [-6.395, 5.527, 12.172], [-3.197, 5.534, 12.149], [-4.802, 2.763, 12.173], [-1.59, 2.766, 12.17], [-1.601, 8.308, 12.17], [-1.593, 4.611, 11.056], [-6.388, 7.378, 11.067], [-7.988, 4.612, 11.065], [-4.797, 4.608, 11.056], [-7.991, 10.144, 11.065], [-3.196, 1.846, 11.066], [-3.197, 7.384, 11.057], [-3.195, 3.69, 9.363], [-7.989, 6.457, 9.363], [-1.598, 0.922, 9.363], [-6.391, 3.69, 9.363], [-1.598, 6.457, 9.363], [-6.391, 9.224, 9.363], [-4.793, 6.457, 9.363], [-1.598, 4.612, 7.686], [-6.391, 7.38, 7.686], [-7.988, 4.612, 7.686], [-4.793, 4.612, 7.686], [-7.988, 10.147, 7.686], [-3.195, 1.845, 7.686], [-3.195, 7.38, 7.686], [-7.989, 8.302, 6.503], [-4.793, 8.302, 6.503], [-6.391, 5.535, 6.503], [-3.195, 5.535, 6.503], [-4.793, 2.768, 6.503], [-1.598, 2.768, 6.503], [0.0, 0.0, 6.503], [-3.196, 3.69, 5.5], [-7.989, 6.458, 5.5], [-1.598, 0.923, 5.5], [-6.391, 3.69, 5.5], [-1.598, 6.458, 5.5], [-6.391, 9.225, 5.5], [-4.794, 6.458, 5.5], [-8.499, 11.708, 17.093], [-5.753, 10.763, 17.18], [-11.119, 12.654, 17.094], [-7.952, 9.009, 17.184], [-5.322, 7.987, 17.186], [-10.67, 9.896, 17.163], [-8.993, 14.464, 17.091], [-6.347, 13.48, 17.166], [-11.613, 15.437, 17.167], [-9.542, 12.937, 19.446], [-6.873, 12.017, 19.496], [-12.198, 13.836, 19.485], [-8.983, 10.193, 19.485], [-6.344, 9.251, 19.518], [-11.674, 11.088, 19.501], [-10.07, 15.716, 19.496], [-7.44, 14.795, 19.483], [-12.732, 16.633, 19.508], [-10.598, 14.166, 21.793], [-7.935, 13.243, 21.793], [-5.272, 12.321, 21.793], [-10.065, 11.398, 21.793], [-7.402, 10.476, 21.793], [-4.74, 9.553, 21.793], [-9.533, 8.631, 21.793], [-6.87, 7.708, 21.793], [-4.207, 6.786, 21.793], [-8.468, 11.706, 24.096], [-5.805, 10.783, 24.096], [-11.13, 12.628, 24.096], [-7.935, 8.938, 24.096], [-5.272, 8.016, 24.096], [-10.598, 9.861, 24.096], [-9.0, 14.473, 24.096], [-6.337, 13.551, 24.096], [-11.663, 15.396, 24.096]]}, "run_times": ["search of a film's placings with PET-MAD (92 atoms): 49 s on 16 vCPUs (AMD EPYC).", "r²SCAN+rVV10 relaxation of a slab, 5 runs (36 to 92 atoms): 21 to 334 s each on 16 vCPUs (AMD EPYC, Intel Xeon)."]}